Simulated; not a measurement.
{"property": "XPS core-level shifts at a defect", "host": "wurtzite GaN", "formula": "GaN", "space_group": "P6_3mc", "defect": "P on a site of N next to S on a site of N", "symbol": "P_N–S_N(+1)", "charge": 1, "series": ["Core-level shifts of P in wurtzite GaN", "Core-level shifts of S in wurtzite GaN", "Core-level shifts of the host's atoms around a guest on a site of N next to S on a site of N in wurtzite GaN"], "method": "Every value is calculated by DFT, and not measured, in the plane-wave PAW program VASP 6.6.1. The cell has 156 sites, on a lattice from r²SCAN in our DFT code, with one mean-value k-point, a cutoff of 410 eV, a finer grid for the density than usual and the PAW files Ga_d_GW, N, P_GW and S_GW. The start is the lowest state of this charge in an earlier search of many sites, shapes and spins, in r²SCAN and HSE06. Its relaxation is in the meta-GGA r²SCAN, as a closed shell. That state's bonds, charges and core levels are used to choose at most three atoms, within 5.5 Å of the defect. On that structure, r²SCAN, the screened hybrid HSE06 and the GGA PBEsol give each one's binding energy as the difference of two total energies (ΔSCF), without and with a whole core hole. Its electron leaves the cell, the valence electrons relax, and the atoms and the other core electrons are held. The hole has no spin, and there is no spin–orbit coupling. Such an energy holds a constant of the PAW file, so only its shift is given, from a reference in the same supercell. Our own code aligns each cell with the perfect one by its far atoms' core levels, and takes out the potential of a charged defect's images, as Kumagai and Oba's point charges (Phys. Rev. B 89, 195205) in the crystal's calculated static permittivity. Bader charges are from critic2, with the smooth valence density summed in the whole density's basins, so they can differ from all-electron ones. The warm-ups start from neutral atoms' density, which in a charged cell draws a harmless warning from VASP's mixer (BRMIX).", "definitions": "A positive shift is to a higher binding energy. It's that between two peaks of one sample, with one Fermi level, in the limit of few defects. A defect that moves the Fermi level also moves all the peaks together, which isn't counted. A charged defect's own potential is counted, with no screening by free carriers or by a nearby defect of the other sign. The initial-state part is from the Kohn–Sham core level in the ground state, and the screening part is the rest, which is negative where the electrons screen the hole better than at the reference. The final state is the one that an SCF with a closed shell reached, and there are no satellites, widths or intensities. Few atoms lie beside a dilute defect, so a shift doesn't show that its peak could be seen. A small v is a vacancy.", "lab_check": "This method missed its lab check, whose mark was a mean miss of 25%. On 36 shifts of a host's atom with one or two known bonds changed, r²SCAN's mean miss was 0.63 eV, or 56% of the measured shifts' mean size (59% in HSE06 and 52% in PBEsol). Of the 34 that were measured at 0.3 eV or more, it gave 33 the right sign and 1 almost no shift, but it gave the smaller shift of Si–H in silicon the wrong sign. All are lines of O, C, Si, Ge or As, so no metal's line was checked, and none was measured at a lone defect in a bulk crystal. They are of the same bond at a surface, at an interface or in a film, where its strain, screening and charge differ. Our shift was too large in 13 of the 14 where our defect was charged (mostly O–H), and too small in 15 of the 22 where it was neutral. On 6 shifts between two forms of a guest, mostly in heavily doped or implanted samples, r²SCAN's mean miss was 2.55 eV (89%), with every sign right. Most of that miss is from two shifts in SiO₂ between forms of opposite charge, which it made about 2.5 times too large.", "known_error": "In our tests in r²SCAN, a cell about twice as large moved 35 shifts at 16 charged defects by a mean 0.02 eV (1.5% of their mean size) and at most 0.08, and 12 shifts at 6 neutral ones by a mean 0.04 eV (6%) and at most 0.15, at a deep defect in silicon. A cutoff of 600 eV with harder PAW files for the light elements moved 20 shifts by a mean 0.01 eV (0.7%). Like atoms' core levels in the perfect cells differ by up to 0.04 eV, and mostly by under 0.01, so a shift of under 0.1 eV means little. Searching 61 defects again, with three times the random moves, found a lower state at 7 of their 183 stable charges (4%).", "notes": ["In our tests on a few gas molecules, the frozen core of this PAW file for P made P 2p shifts about 8% larger than all-electron ΔSCF's in PySCF.", "In our tests on a few gas molecules, the frozen core of this PAW file for S made S 2p shifts about 6% larger than all-electron ΔSCF's in PySCF."], "lines": [{"line": "P 2p", "atom": "P1", "which": "the defect's own P", "neighbours_in_r²SCAN": "4 Ga at 2.18 to 2.21 Å", "Bader_charge_in_r²SCAN_e": -1.02, "against": "the line of P_Ga(+2) in the same crystal", "shift_eV": {"r²SCAN": -5.7, "HSE06": -5.84, "PBEsol": -5.29}, "agreement_between_methods": "The three methods agree on the sign. They span 0.55 eV, or 10% of their mean size.", "parts_in_r²SCAN_eV": {"initial_state": -5.24, "screening": -0.46}, "alignment_and_images_included_in_r²SCAN_eV": -0.21, "reference_sites_in_r²SCAN": [{"neighbours": "4 N at 1.69 to 1.70 Å", "Bader_charge_e": 3.33}]}, {"line": "S 2p", "atom": "S2", "which": "the defect's own S", "neighbours_in_r²SCAN": "4 Ga at 2.23 to 2.27 Å", "Bader_charge_in_r²SCAN_e": -1.01, "against": "the line of S_N(+1) in the same crystal", "shift_eV": {"r²SCAN": -0.04, "HSE06": -0.04, "PBEsol": -0.04}, "agreement_between_methods": "The three methods agree that it's within 0.1 eV of zero. They span 0.00 eV.", "parts_in_r²SCAN_eV": {"initial_state": 0.0, "screening": -0.04}, "alignment_and_images_included_in_r²SCAN_eV": 0.05, "reference_sites_in_r²SCAN": [{"neighbours": "4 Ga at 2.25 to 2.27 Å", "Bader_charge_e": -1.02}]}, {"line": "Ga 2p", "atom": "Ga3", "which": "the Ga whose bonds the defect changes most, or one of several such, which is on or near a site of its own, 2.2 Å from the nearest part of the defect", "neighbours_in_r²SCAN": "2 N at 1.89 Å, 1 P at 2.18 Å and 1 S at 2.25 Å", "Bader_charge_in_r²SCAN_e": 1.35, "against": "the line of Ga in the perfect crystal", "shift_eV": {"r²SCAN": 0.56, "HSE06": 0.56, "PBEsol": 0.54}, "agreement_between_methods": "The three methods agree on the sign. They span 0.02 eV, or 4% of their mean size.", "parts_in_r²SCAN_eV": {"initial_state": 0.91, "screening": -0.35}, "alignment_and_images_included_in_r²SCAN_eV": 0.46, "reference_sites_in_r²SCAN": [{"neighbours": "4 N at 1.95 Å", "Bader_charge_e": 1.61}]}], "structure_in_r²SCAN": {"shape": "One P lies on a 4-fold site of N, with 4 Ga at 2.18 to 2.21 Å. One S lies on a 4-fold site of N, with 4 Ga at 2.23 to 2.27 Å. Those two atoms are 3.28 Å apart.", "largest_force_eV_per_Å": 0.03, "triplet_above_the_closed_shell_at_this_structure_and_k_point_eV": 3.1, "nearest_and_most_shifted_atoms": {"columns": "atom, x, y and z (Å from the defect's middle), Bader charge (e), and initial-state shift (eV; Ga 2p, N 1s, P 2p and S 2p) from its own site in the perfect crystal, or for one of the defect's own atoms from its reference", "rows": ["P1 1.641 -0.009 0.000 -1.02 -5.24", "S2 -1.641 0.009 0.000 -1.01 +0.00", "Ga3 0.054 1.204 0.877 +1.35 +0.91", "Ga4 3.420 1.042 0.761 +1.44 +0.38", "Ga5 1.590 -2.073 0.773 +1.45 +0.46", "Ga6 1.600 0.016 -2.214 +1.46 +0.44", "Ga7 -3.454 1.064 0.769 +1.55 +0.83", "Ga8 -1.585 -2.111 0.776 +1.56 +0.87", "Ga9 -1.588 0.017 -2.273 +1.57 +0.83", "N10 -3.220 0.948 -2.622 -1.61 +0.42", "N11 -3.207 -2.792 0.027 -1.60 +0.45", "N12 -4.852 0.006 0.023 -1.60 +0.41", "N13 -3.215 2.814 0.032 -1.60 +0.47", "N14 -1.582 -1.863 -2.619 -1.61 +0.46", "N15 3.213 -2.819 0.035 -1.60 +0.26", "N16 1.589 -1.871 -2.638 -1.60 +0.29", "N17 -1.588 -1.862 2.674 -1.60 +0.50", "Ga18 -1.615 0.000 3.282 +1.63 +0.48", "N19 -0.013 0.967 2.753 -1.60 +0.47"]}, "references": {"P_Ga(+2)": "One P lies on a 4-fold site of Ga, with 4 N at 1.69 to 1.70 Å.", "S_N(+1)": "One S lies on a 4-fold site of N, with 4 Ga at 2.25 to 2.27 Å."}, "primitive_cell_Å": ["3.1839 0.0000 0.0000", "-1.5920 2.7574 0.0000", "0.0000 0.0000 5.1846"], "supercell_matrix": [[3, -1, 1], [-2, -3, 2], [1, -2, -2]], "nearest_image_Å": 12.6}, "run_times": ["r²SCAN relaxation in VASP, with core levels and a triplet's single point, 3 runs (156 atoms): 953 to 1,252 s each on 16 vCPUs (AMD EPYC, Intel Xeon).", "r²SCAN relaxation of the perfect cell in VASP, with core levels (156 atoms): 701 s on 16 vCPUs (AMD EPYC).", "r²SCAN single point in VASP, and its Bader charges in critic2, 4 runs (156 atoms): 393 to 612 s each on 16 vCPUs (AMD EPYC, Intel Xeon).", "r²SCAN single points without a core hole and with each, in VASP, from a semilocal warm-up, 5 runs (156 atoms): 570 to 2,209 s each on 16 vCPUs (AMD EPYC).", "HSE06 single point without a core hole, in VASP, from a semilocal warm-up, 4 runs (156 atoms): 2,186 to 3,015 s each on 16 vCPUs (AMD EPYC, Intel Xeon).", "HSE06 single point with a core hole, in VASP, from a semilocal warm-up, 7 runs (156 atoms): 1,786 to 3,425 s each on 16 vCPUs (AMD EPYC, Intel Xeon).", "PBEsol single points without a core hole and with each, in VASP, from a semilocal warm-up, 5 runs (156 atoms): 486 to 1,119 s each on 16 vCPUs (AMD EPYC).", "PBEsol single point without a core hole, in VASP, from a semilocal warm-up (156 atoms): 181 s on 16 vCPUs (Intel Xeon)."]}